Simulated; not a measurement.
{"subject": "Diffusion of one Ir adatom on Co(0001) under 1.5% of biaxial tension", "series": ["Adatoms on Co(0001) under 1.5% of biaxial tension, in which the adatom changes", "Ir adatoms on Co(0001), under strain, in which the biaxial strain changes"], "substrate": "The cell has Co₆₄ and one adatom, in 10.21 × 10.21 Å at 60°, and is 22.0 Å high. It was cut from the hcp crystal (a = 2.516 Å in RPBE, and r²SCAN+rVV10's c/a of 1.626), with close-packed rows along x, and its lowest 32 atoms are held. In RPBE the slab's moments of over 0.3 μB are all parallel. The clean slab was relaxed in each semilocal method, also from one random shake, which found nothing lower by over 0.02 eV. No other reconstruction was tried, whatever the real face does.", "method": {"RPBE": "Plane-wave PAW in the DFT code, with a cutoff of 420 eV (the middle of a smooth one), 3 × 3 k-points centred on Γ, Gaussian smearing of 0.15 eV extrapolated to zero, and a dipole correction. Spin is collinear, with a free moment. Each site and saddle is converged to 0.03 eV/Å on DFT's own forces, and each saddle's DFT curvature along its path is negative or nearly zero, unless a doubt says otherwise. Forces had an SCF tolerance of 1e-6 eV an atom, which is looser than the default. Each energy had the default, and the program's search for lower electronic states. In a magnetic slab that search keeps the order of the slab's moments.", "r²SCAN+rVV10": "Converged in the same way at its own lattice constant (-2.1%), with a cutoff of 570 eV. Its points began at RPBE's, and it had no search of its own for other sites or paths.", "search": "The learned potential PET-OMat-S v1.0.0, corrected to this case's 11 RPBE points, proposed the structures. From 6 unlike places it found 2 sites and traced 2 paths between sites, and 4 exchanges with one surface atom, of which DFT followed the lowest if it came within about 0.6 eV of the hops. Every energy here is DFT's, but which sites a saddle joins, and the stability of each point in other directions, rest on that corrected potential. An exchange that DFT didn't follow can still end far below the adatom's lowest site.", "left_out": "The energies have no zero-point or thermal part, and no spin–orbit coupling. The cell is neutral, and the surface has no defects but those named."}, "known_errors": ["No measurement on a strained, capped, alloyed or partly covered metal was compared. Against 87 measured barriers on flat faces, mostly of metals, r²SCAN+rVV10's median error is 26% (0.08 eV), more often too high than too low, which misses our mark of 20%. Between cases that share an adatom or a substrate and differ by over 0.1 eV, it has the right order in 169 of 186 pairs, with a mean error of 47% of the mean difference. The measurements have errors too, and those of different laboratories sometimes differ severalfold. On the 67 that all three have, the median errors are 25% in r²SCAN+rVV10, 26% in PBEsol and 19% in RPBE.", "Against 26 measured adsorption energies of metal atoms, nearly all on metals, r²SCAN+rVV10's median error is 26% (0.53 eV; always guessing the measured median gives 15%), and it binds too strongly in 21. That misses our mark of 10%.", "A harder search from other starts, begun on another potential, was made for 24 random cases of this sort. It changed none of 31 barriers by over 0.03 eV, and 2 more had a value in only one of the searches. Rearranged structures are only met by chance, and it met one over 0.1 eV below the usual search's lowest in 1 of those cases. In one its lowest site was 1.6 eV (20%) higher.", "In 15 random cases on flat metals, two more layers with a finer k-mesh and more vacuum changed barriers by a mean of 0.01 eV (2% of their mean size) and at most 0.03 eV, and adsorption energies by a mean of 0.04 eV (1% or less of their mean size) and at most 0.14 eV. In 1 case the larger cell gave no barrier. In one more the two cells' lowest sites were unlike structures, 2.8 eV apart.", "In 11 random cases on flat metals, a wider cell changed barriers by a mean of 0.01 eV (3% of their mean size) and at most 0.07 eV, and adsorption energies by a mean of 0.04 eV (1% of their mean size) and at most 0.11 eV. In one more the two cells' lowest sites were unlike structures, 1.1 eV apart."], "meanings": "An adsorption energy is from the clean slab and the free atom, and is negative where the atom binds. A barrier for hopping is the highest saddle on the lowest route that was found from the adatom's lowest site to a copy of it, less that site's energy. A structure counts as rearranged, and not as a site, if an atom of the slab has left its place, or if the adatom lies over 2 Å below where it would touch the slab from above (by covalent radii).", "energies_eV": {"barrier for hopping, in the easiest direction": {"RPBE": 0.152, "r²SCAN+rVV10": 0.064}, "adsorption energy": {"RPBE": -5.037, "r²SCAN+rVV10": -5.914}}, "rates_per_second": {"about": "At 25, 100, 250 and 400 °C, for crossing one copy of that saddle from the site that its barrier counts from, by transition-state theory with no tunnelling or recrossing. Every method takes RPBE's prefactors, which treat the adatom alone, on a held slab, as a quantum harmonic oscillator. The prefactors haven't been checked against measurements, and an error of 0.1 eV in a barrier changes a rate 49-fold at 25 °C and 5.6-fold at 400 °C.", "hopping, in the easiest direction": {"prefactor": "1.9e12, 1.9e12, 1.9e12, 1.9e12 (from vibrations of 2.3, 2.3 and 4.6 THz at the site, and 2.8 and 4.5 THz across the saddle)", "RPBE": "5.1e9, 1.7e10, 6.5e10, 1.4e11", "r²SCAN+rVV10": "1.6e11, 2.6e11, 4.6e11, 6.3e11"}}, "routes_in_RPBE": {"barrier for hopping, in the easiest direction": "Routes of this height span the whole plane. On the corrected potential one of them has 2 moves, of 1.5 and 1.5 Å, and advances by (-2.6, 0.0) Å."}, "sites_and_saddles_in_RPBE": {"lowest site": {"place": "an hcp hollow (above an atom of the second layer)", "nearest_neighbours_A": "3 Co at 2.36", "height_over_the_clean_slab's_outermost_atom_A": 1.81, "most_displaced_atom_of_the_slab": "Co, by 0.11 Å", "adatom's_Bader_charge_e": -0.47, "adatom's_Hirshfeld_moment_muB_along_the_top_layer's": 1.46, "change_in_the_work_function_eV": -0.21, "atoms_around_the_adatom_A": "Ir 0.00 0.00 0.00; Co 1.36 -0.79 -1.76; Co 0.00 1.57 -1.76; Co -1.36 -0.79 -1.76; Co 2.56 1.48 -1.79; Co -2.56 1.48 -1.79; Co 0.00 -2.95 -1.79; Co 0.00 0.00 -3.73"}, "saddle of the hop": {"energy_over_the_lowest_site_eV": 0.152, "place": "0.3 Å from a bridge", "nearest_neighbours_A": "2 Co at 2.32, 1 Co at 2.52", "height_over_the_clean_slab's_outermost_atom_A": 1.8, "most_displaced_atom_of_the_slab": "Co, by 0.17 Å", "adatom's_Bader_charge_e": -0.49, "adatom's_Hirshfeld_moment_muB_along_the_top_layer's": 1.46, "change_in_the_work_function_eV": -0.23, "adatom's_rough_share_of_the_motion_along_the_path": 0.79, "atoms_around_the_adatom_A": "Ir 0.00 0.00 0.00; Co 0.96 1.11 -1.80; Co -0.48 -1.39 -1.80; Co -1.65 0.95 -1.65; Co 2.09 -1.21 -1.71; Co -0.42 3.21 -1.79; Co -2.99 -1.25 -1.79; Co 0.86 -0.50 -3.73; Co 3.45 0.99 -1.80; Co 0.87 -3.48 -1.80; Co -0.42 1.71 -3.73; Co -1.69 -0.49 -3.73"}, "other site 1": {"energy_over_the_lowest_site_eV": 0.119, "place": "an fcc hollow (above no atom of the second layer)", "nearest_neighbours_A": "3 Co at 2.37", "height_over_the_clean_slab's_outermost_atom_A": 1.85, "most_displaced_atom_of_the_slab": "Co, by 0.10 Å", "adatom's_Bader_charge_e": -0.48, "adatom's_Hirshfeld_moment_muB_along_the_top_layer's": 1.49, "change_in_the_work_function_eV": -0.24, "atoms_around_the_adatom_A": "Ir 0.00 0.00 0.00; Co 1.34 0.78 -1.79; Co 0.00 -1.55 -1.79; Co -1.35 0.78 -1.79; Co 2.56 -1.48 -1.83; Co 0.00 2.96 -1.83; Co -2.56 -1.48 -1.83; Co 1.27 -0.73 -3.78; Co 0.00 1.47 -3.78; Co -1.28 -0.73 -3.78"}}, "clean_surface": {"work_function_eV": {"RPBE": 4.68, "r²SCAN+rVV10": 5.02}, "top_layer's_d_band_centre_from_the_Fermi_level_eV": {"RPBE": {"Co": -1.34}}, "largest_Hirshfeld_moment_of_an_atom_muB": {"RPBE": 1.81, "r²SCAN+rVV10": 1.88}}, "free_atom": {"moment_muB": {"RPBE": 3.0, "r²SCAN+rVV10": 3.0}}, "run_times": ["r²SCAN+rVV10 relaxation of a bulk metal in the DFT code (2 atoms): 14 s on 8 vCPUs (AMD EPYC).", "r²SCAN+rVV10 relaxation of a clean slab (64 atoms): 368 s on 16 vCPUs (AMD EPYC).", "RPBE relaxation of a bulk metal in the DFT code (2 atoms): 13 s on 8 vCPUs (AMD EPYC).", "RPBE relaxation of a clean slab, 2 runs (64 atoms): 44 to 625 s each on 16 vCPUs (AMD EPYC, Intel Xeon).", "search for sites and paths on the learned potential PET-OMat-S v1.0.0 (65 atoms): 138 s on 8 vCPUs (AMD EPYC).", "RPBE single points that steer the search in the DFT code, 2 runs (65 atoms): 84 to 143 s each on 16 vCPUs (AMD EPYC, Intel Xeon).", "search for sites and paths on the learned potential PET-OMat-S v1.0.0, corrected to the DFT points so far, 3 runs (65 atoms): 61 to 217 s each on 8 vCPUs (AMD EPYC, Intel Xeon).", "RPBE points that settle a minimum, and its search for lower states, in the DFT code, 2 runs (65 atoms): 187 to 422 s each on 16 vCPUs (AMD EPYC, Intel Xeon).", "RPBE points that settle a saddle, and its search for lower states, in the DFT code (65 atoms): 776 s on 16 vCPUs (Intel Xeon).", "RPBE single point of a clean slab, with the search for lower states, in the DFT code (64 atoms): 212 s on 16 vCPUs (Intel Xeon).", "RPBE states of a free atom in the DFT code (1 atoms): 49 s on 8 vCPUs (AMD EPYC).", "RPBE single points for the adatom's vibrations in the DFT code, 2 runs (65 atoms): 628 to 737 s each on 16 vCPUs (Intel Xeon).", "r²SCAN+rVV10 single point of a clean slab, with the search for lower states, in the DFT code (64 atoms): 409 s on 16 vCPUs (AMD EPYC).", "r²SCAN+rVV10 states of a free atom in the DFT code (1 atoms): 242 s on 8 vCPUs (AMD EPYC).", "r²SCAN+rVV10 points that settle a minimum, and its search for lower states, in the DFT code, 2 runs (65 atoms): 569 to 914 s each on 16 vCPUs (Intel Xeon).", "r²SCAN+rVV10 points that settle a saddle, and its search for lower states, in the DFT code (65 atoms): 1,019 s on 16 vCPUs (Intel Xeon 6975P-C)."]}